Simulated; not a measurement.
{"material": "amorphous Sn₆₀In₄₀ oxide", "family": "amorphous oxide semiconductors", "design": {"base": "In", "second": "Sn", "second_percent": 60, "third": null, "third_percent": 0, "fourth": null, "fourth_percent": 0}, "nominal_atomic_percent": {"In": 14.29, "O": 64.29, "Sn": 21.43}, "method": "One cell of this glass, which learned potentials quenched from the melt and DFT then relaxed. One cell's values scatter about the glass's. Springs kept the hot anions from pairing. So fast a quench leaves more disorder than a real glass has, and the composition may really crystallise or unmix. VASP then calculated the cells in r²SCAN+rVV10 at one k-point, without spin. A cell counts as relaxed if no force is over 0.15 eV/Å. A learned potential proposes how the ions follow a strain or a field, and directions in which it slides are pinned. That can leave one cell's modulus a fifth too high. The moduli are Voigt's averages, an upper bound. Neighbours are counted within 1.32 times the cation's usual distance to its three nearest anions, and their means are over the cations. The mean bond length averages each kind of bond's median. The formation energy is from the elements' crystals and molecules, whose runs had their own cutoff and k-meshes, with no correction. The electrons' responses are plain r²SCAN's. ε∞ is from our DFT code, by perturbation theory on a 3×3×3 mesh, with the cells as VASP had relaxed them. The ions' part of κ is VASP's, with Born charges from a finite field at one k-point. The spectrum is VASP's, of independent electrons on a 3×3×3 mesh, with the empty bands raised by HSE06's shift. Tauc's line is fitted where α is 30,000 to 200,000 per cm, and no gap is given where it ends well below the cells' lowest transitions. The index is at 633 nm, from our DFT code's ε∞, with that spectrum's dispersion.", "check_against_measurements": {"summary": "Against measurements on dense films and bulk glasses of oxides and oxynitrides, this method's mean error, and its root-mean-square error in a change, were: density 1% low and 5% (45 cases); Young's modulus 18% low and 21% (29 cases); index 1% high and 3% (34 cases); dielectric constant κ 3% low and 37% (76 cases); Tauc gap 13% low and 23% (31 cases, and 1 with no value). Over amorphous materials of all sorts, they were 1% high and 2% for 50 bond lengths, and 1% high and 13% for 53 coordination numbers. No formation energy or thermal conductivity was compared. Those cases had ε∞ from VASP's finite field at one k-point, so the index and κ with our DFT code's ε∞ haven't been compared with measurements.", "properties": {"density": {"bar": "met", "least_change_taken_as_resolved": "12%"}, "Young's modulus": {"bar": "missed, with an error in a change of 21% (23% among films), against a bar of 11% and 64% for predicting no change", "least_change_taken_as_resolved": "26%"}, "refractive index": {"bar": "missed, with an error in a change of 4.1% among films, against a bar of 3.5% and 19% for predicting no change", "least_change_taken_as_resolved": "7%"}, "dielectric constant κ": {"bar": "missed, with an error in a change of 37% (45% among films), against a bar of 15% and 90% for predicting no change", "least_change_taken_as_resolved": "57%"}, "mean bond length": {"bar": "missed, with an error in a change of 2.7% among films, against a bar of 2% and 22% for predicting no change", "least_change_taken_as_resolved": "4%"}, "mean coordination number": {"bar": "missed, with an error in a change of 13% (15% among films), against a bar of 10% and 69% for predicting no change", "least_change_taken_as_resolved": "17%"}}}, "atoms_in_the_cell": {"In": 14, "O": 63, "Sn": 21}, "density_g_per_cm3": 6.686, "youngs_modulus_gpa": 118.139, "mean_coordination": 5.886, "mean_bond_length_angstrom": 2.108, "formation_energy_ev_per_atom": -1.756, "static_dielectric_constant": 15.512, "refractive_index": 2.173, "bulk_modulus_gpa": 108.181, "shear_modulus_gpa": 44.818, "electronic_dielectric_constant": 4.419, "hse06_gap_between_levels_at_gamma_ev": 2.015, "failures": [], "structure_from_the_learned_potential": {"cubic_cell_side_angstrom": 10.841, "positions_angstrom": {"In": [[10.687, 6.253, 10.347], [7.405, 5.106, 9.708], [8.904, 7.341, 4.235], [0.974, 1.508, 0.805], [0.752, 8.32, 6.152], [8.449, 8.012, 8.468], [4.838, 2.897, 8.555], [6.394, 6.02, 6.559], [2.588, 0.751, 6.178], [9.792, 10.821, 7.532], [6.529, 0.098, 5.971], [6.351, 6.039, 2.311], [10.502, 2.417, 5.414], [5.127, 7.882, 9.72]], "O": [[10.544, 0.865, 4.028], [5.623, 4.053, 10.184], [1.731, 2.505, 5.199], [3.2, 2.08, 7.616], [1.766, 6.008, 9.794], [3.701, 7.393, 8.208], [6.288, 2.213, 5.577], [9.143, 3.926, 6.053], [4.572, 7.002, 3.019], [5.172, 10.345, 4.291], [7.249, 8.927, 10.217], [0.016, 3.679, 3.531], [7.245, 1.346, 10.823], [0.869, 4.199, 7.536], [5.775, 1.351, 2.388], [10.732, 6.359, 4.775], [9.058, 0.463, 9.402], [3.717, 5.135, 6.513], [7.462, 9.829, 7.579], [7.464, 6.522, 0.57], [1.797, 8.32, 2.861], [7.789, 10.589, 4.191], [10.069, 8.859, 7.513], [8.428, 6.717, 6.256], [8.51, 3.389, 8.786], [0.764, 6.691, 7.383], [5.04, 10.012, 9.411], [2.065, 9.719, 6.984], [10.565, 5.303, 1.397], [2.335, 5.344, 3.839], [4.505, 1.693, 10.471], [6.419, 1.489, 8.088], [8.181, 5.451, 3.274], [2.313, 3.407, 1.432], [9.786, 8.078, 10.316], [6.627, 6.819, 8.579], [8.096, 3.815, 0.568], [0.184, 2.826, 10.093], [1.861, 0.838, 9.817], [8.027, 10.188, 1.617], [7.279, 7.964, 2.886], [4.741, 9.638, 1.788], [2.115, 6.353, 1.428], [3.081, 8.824, 10.731], [6.337, 4.229, 7.557], [2.402, 10.757, 4.2], [3.051, 3.993, 9.276], [0.523, 1.329, 7.195], [8.746, 1.29, 6.313], [10.405, 9.081, 4.674], [5.703, 5.031, 4.596], [2.686, 7.675, 5.407], [5.607, 4.049, 2.107], [5.298, 7.563, 5.749], [3.922, 2.47, 3.782], [4.488, 6.472, 0.376], [9.954, 7.755, 2.383], [4.56, 10.557, 6.696], [8.027, 2.594, 3.262], [9.3, 5.913, 8.757], [2.694, 0.492, 1.52], [10.752, 10.63, 1.69], [9.811, 2.121, 1.42]], "Sn": [[3.959, 0.531, 3.054], [2.423, 5.66, 7.902], [9.042, 2.274, 10.321], [2.087, 3.418, 3.5], [5.978, 3.079, 3.849], [8.511, 8.248, 0.975], [0.739, 9.98, 3.353], [10.096, 5.475, 6.862], [3.52, 10.772, 10.516], [9.224, 4.039, 2.32], [0.717, 6.46, 2.893], [7.668, 2.809, 7.05], [6.96, 10.777, 9.341], [3.001, 4.985, 0.236], [5.931, 2.619, 0.724], [1.481, 2.512, 8.565], [3.841, 8.727, 6.692], [3.422, 7.931, 1.641], [6.463, 9.786, 2.89], [3.934, 6.204, 4.791], [8.993, 0.747, 2.798]]}}, "structure_relaxed_by_dft": {"cubic_cell_side_angstrom": 10.826, "positions_angstrom": {"In": [[10.673, 6.231, 10.324], [7.395, 5.096, 9.699], [8.885, 7.357, 4.236], [0.978, 1.521, 0.811], [0.77, 8.333, 6.162], [8.448, 7.989, 8.448], [4.829, 2.888, 8.534], [6.388, 6.008, 6.548], [2.595, 0.751, 6.167], [9.784, 10.805, 7.522], [6.532, 0.087, 5.952], [6.337, 6.037, 2.303], [10.484, 2.416, 5.41], [5.158, 7.86, 9.711]], "O": [[10.529, 0.864, 4.019], [5.601, 4.053, 10.171], [1.731, 2.493, 5.19], [3.193, 2.08, 7.601], [1.777, 6.009, 9.784], [3.716, 7.378, 8.21], [6.276, 2.199, 5.566], [9.121, 3.922, 6.052], [4.559, 7.001, 3.014], [5.158, 10.294, 4.273], [7.22, 8.911, 10.218], [0.012, 3.67, 3.529], [7.231, 1.339, 10.809], [0.871, 4.197, 7.511], [5.775, 1.33, 2.387], [10.702, 6.331, 4.772], [9.043, 0.456, 9.388], [3.716, 5.129, 6.504], [7.444, 9.793, 7.567], [7.465, 6.509, 0.564], [1.792, 8.302, 2.859], [7.786, 10.565, 4.176], [10.067, 8.846, 7.508], [8.413, 6.72, 6.251], [8.485, 3.373, 8.779], [0.771, 6.69, 7.371], [5.015, 9.985, 9.379], [2.078, 9.722, 7.013], [10.543, 5.296, 1.397], [2.329, 5.337, 3.854], [4.503, 1.677, 10.462], [6.41, 1.483, 8.081], [8.159, 5.456, 3.281], [2.297, 3.399, 1.431], [9.779, 8.064, 10.294], [6.629, 6.798, 8.563], [8.068, 3.804, 0.577], [0.173, 2.84, 10.077], [1.855, 0.847, 9.805], [8.031, 10.184, 1.599], [7.259, 7.964, 2.873], [4.738, 9.621, 1.749], [2.128, 6.322, 1.437], [3.028, 8.814, 10.719], [6.32, 4.218, 7.54], [2.398, 10.727, 4.197], [3.042, 3.976, 9.27], [0.514, 1.336, 7.187], [8.728, 1.28, 6.299], [10.387, 9.064, 4.675], [5.685, 5.027, 4.592], [2.691, 7.683, 5.413], [5.578, 4.044, 2.103], [5.303, 7.565, 5.752], [3.919, 2.461, 3.773], [4.495, 6.468, 0.378], [9.945, 7.752, 2.38], [4.565, 10.563, 6.678], [8.006, 2.596, 3.263], [9.296, 5.886, 8.732], [2.69, 0.499, 1.526], [10.743, 10.61, 1.674], [9.798, 2.121, 1.42]], "Sn": [[3.953, 0.522, 3.055], [2.423, 5.657, 7.89], [9.027, 2.263, 10.311], [2.083, 3.414, 3.5], [5.957, 3.084, 3.852], [8.507, 8.24, 0.971], [0.731, 9.962, 3.341], [10.09, 5.479, 6.826], [3.504, 10.747, 10.498], [9.202, 4.043, 2.325], [0.714, 6.451, 2.892], [7.653, 2.8, 7.038], [6.94, 10.753, 9.328], [3.018, 4.973, 0.235], [5.924, 2.615, 0.724], [1.474, 2.514, 8.552], [3.855, 8.728, 6.707], [3.41, 7.923, 1.631], [6.456, 9.795, 2.856], [3.93, 6.213, 4.788], [8.978, 0.759, 2.792]]}}, "run_times": ["melt and quench on the learned potential PET-MAD-S 1.6, 6 runs (98 atoms): 6,487 to 17,999 s each on 4 vCPUs (AMD EPYC).", "r²SCAN response to a field in our DFT code, 4 runs (98 atoms): 29 to 35 s each on one H100."]}